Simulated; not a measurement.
{"formula": "Sb2Te3", "space_group": "R-3m", "property": "the optical frequencies, with the atoms that move in each", "method": {"name": "lattice dynamics at Γ, starting from the crystal as relaxed in revPBE+D3", "program": "our DFT code", "run_in": "revPBE+D3", "as_run": ["Our DFT code calculated the vibrations at Γ by perturbation theory in revPBE+D3, for the relaxed crystal."], "in_general": "The harmonic frequencies at the zone centre of the primitive cell are calculated in the ground state's own method and magnetic order, for a metal or an insulator. They leave out the longitudinal shift, anharmonicity and the rest of the zone, so they can't show that a crystal is stable. Against 15 or more crystals' measurements, r²SCAN's and HSE06's highest frequency was typically 2 or 3% off, more if soft. Our DFT code gives the force constants, or VASP the forces on displaced atoms, from which our own scripts take them. The scripts impose the crystal's symmetry and the acoustic sum rule, and find the modes."}, "notes": ["Our DFT code calculated the vibrations at Γ by perturbation theory in revPBE+D3, for the relaxed crystal."], "values": {"lowest_optical_vibration_at_Γ_in_cm⁻¹": 55, "highest_vibration_at_Γ_without_the_longitudinal_shift_in_cm⁻¹": 171}, "structure": {"cell": {"a": 4.236, "c": 29.57}, "sites": [["Sb", "6c", 0, 0, 0.3992], ["Te", "3a", 0, 0, 0], ["Te", "6c", 0, 0, 0.2092]], "relaxed_in": "revPBE+D3", "starting_structure": "a measured one from the Crystallography Open Database"}, "notes_on_the_results": {"notes": ["Optical vibrations at Γ in cm⁻¹, each with the element that has the largest share of its kinetic energy: 55 (×2, 57% Sb), 77 (×2, 61% Sb), 77 (64% Te), 103 (×2, 99% Te), 112 (98% Te), 121 (×2, 57% Te), 154 (59% Sb), 171 (64% Sb).", "Each element's frequency in cm⁻¹, if one of its atoms moved in every primitive cell, all in step, with the other atoms held, as a root mean square over sites and directions: Sb 99 and Te 95. The root mean square of all the frequencies at Γ, with the three acoustic ones as zero, is 97 cm⁻¹."]}, "run_times": {"this_calculation": ["Our DFT code, revPBE+D3 DFPT Γ-point phonons with their ground state (5 atoms, 722 k-points): 2.4 min on 16 vCPUs (Intel Xeon)."]}}